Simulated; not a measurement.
{"formula": "ZrCoIrIn", "space_group": "F-43m", "property": "altermagnetism and spin splitting", "method": {"name": "r²SCAN", "program": "dft", "known_error": "Its classing of a given order agreed with a second analysis for all 137 antiferromagnets in our tests, so it is as sure as the calculated order and structure."}, "notes": ["The values leave out spin–orbit coupling.", "The remaining notes are on the crystal's structure and ground state.", "r²SCAN can give a metal moments that are too large, or that the real one lacks, and can choose the wrong order."], "structure": {"cell": {"a": 6.424}, "sites": [["Zr", "4a", 0, 0, 0], ["Co", "4c", 0.25, 0.25, 0.25], ["Ir", "4d", 0.75, 0.75, 0.75], ["In", "4b", 0.5, 0.5, 0.5]], "relaxed_in": "r²SCAN", "starting_structure": "a calculated one from the Open Quantum Materials Database"}, "values": {"is_altermagnet": false, "largest_spin_moment_within_a_sphere_μB": 1.6}, "ground_state": {"method": "r²SCAN", "program": "dft", "energy_above_hull_meV_per_atom": 0, "magnetic_order": "antiferromagnetic"}, "notes_on_the_results": {"notes": ["In the calculated order, spins are opposed in 2/3 of the Co–Co pairs at 4.54 Å and in none at 6.42 Å. The real crystal's pattern can be another.", "It isn't an altermagnet, since a translation takes one spin's atoms to the other's, which makes the two spins' bands the same at every k-point. None of the orders that were searched is one."]}}